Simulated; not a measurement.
{"title": "Solution and diffusion of O in amorphous TiSi", "host": "amorphous TiSi", "guest": "O", "method": "Plane-wave PAW DFT in VASP 6.6.1, as means over periodic cells of 100 to 120 atoms that learned potentials quenched. The learned potential PET-MAD-S 1.6 mapped the guest's sites and hops. r²SCAN chose among them, and relaxed the lowest site and the highest saddle. PBEsol and RPBE are single points on those structures, scaled to their own volumes of the host, and may themselves prefer others. The searches, relaxations and vibrations used 400 eV, the k-point (¼, ¼, ¼), Gaussian smearing of 0.15 eV and, for most elements, cheaper PAW files. The final single points used 500 eV, a shifted 2×2×2 mesh and smearing of 0.1 eV, extrapolated to none, with the files O_GW_new, Si, Ti_sv. Atoms were moved without spin. r²SCAN's final run was repeated from starting moments for the glass alone, and for another structure if that or a rough test of its own gained over 0.01 eV. The lower counts, and the other methods have no spin. r²SCAN favours moments, so a few μB in a cell needn't mean that the real glass is magnetic. The potential's own forces on the glass alone were subtracted from it, and we added weak springs against the glass's rearrangements, which it puts too low. Sites and tops were ranked by DFT's single points, less the potential's estimate of their further relaxation, and it also chose the steps of DFT's relaxations. The highest saddle was converged on DFT's forces, has a negative curvature along its mode, and was relaxed to both sides. The energies of the other sites and tops are r²SCAN's single points at structures that the potential relaxed, and so are too high, and can lie over the converged saddle. The chain's neighbours and jumps are all the potential's, and its sample of places is spread evenly over the potential's ranking.", "lab_check": "This sort of case hasn't been checked against measurements. For H in metallic glasses, the same calculation mostly gave barriers that were too high, by 30 to 80%, and too low a D.", "known_errors": "Six cells with H, O or F were repeated in r²SCAN in four ways: on a 3×3×3 mesh, at 600 eV with more exact PAW files, relaxed on the final settings, and in a second program (our DFT code). The activation energy of diffusion moved by at most 0.08 eV or 6%, and the solution energy by at most 0.03 eV or 14% for H, and 0.11 eV or 3% for O and F. The search can err by more. A harder map, from another seed, changed neither energy in three cells with H. In six with O or F it left the solution energy alone, and changed the activation energy by −7 to +3%, or once by −13% through a fall of the glass's own. In three with Cl it moved the solution energy by −0.9 to +0.2 eV (up to 70%), and the activation energy by −8 to +39%. Relaxing four more sites in DFT gave a lower total energy in 2 of 12 cells with O or F, by 8 and 24% of the activation energy, perhaps through falls of the glass's own. No other guest had these tests. They came before a further search, with the guest in each host atom's place, which a cell names if it had it. Between the cells of one glass, the activation energy of diffusion has a standard deviation of about 15%. The solution energy's is 0.06 eV for H in alloys and 0.2 eV in nitrides and carbides (of a typical 0.4 eV), 0.2 to 0.3 eV for N, O and F (about 10%), 0.3 to 0.4 eV for B, C and Cl (35 to 50%), and 0.2, 0.45 and 0.7 eV for He, S and Ar (about 20%). Br's is 0.7 eV, as large as its typical value. A smaller difference between two hosts may be chance.", "the_host": {"cells": "3 periodic cells with no surface, chosen from four or five for a low energy and no strong Bragg peak, though so small a cell can be partly ordered or demixed. Learned potentials quenched them from the melt (NEP89, under 1 GPa, at about 2, 10 and 30 K/ps). The learned PET-MAD-S 1.6 annealed each briefly and kept whichever of 450 or more local disturbances, swaps of unlike atoms among them, lowered it, and r²SCAN relaxed it to about zero stress, in our DFT code, which also gave its density and modulus. Such a glass can still settle further, and a deposited film can be more porous, less pure or crystalline.", "atoms_in_a_cell": {"Si": 54, "Ti": 54}, "density_g_cm3": 4.21, "rough_bulk_modulus_GPa": 140.0}, "definitions": "The guest is one added, neutral atom in a cell of fixed size. No atom is taken out, so a slow reaction with the film could end lower. Its solution energy is that of the lowest site found, over the glass and one atom's share of triplet O₂ gas, in the same method. The activation energy of permeation is that of the highest saddle on the lowest chain of hops found that repeats without end, in whichever direction is easiest, from the same zero, and can be negative. That of diffusion is the difference of the two. Both are for a dilute guest that has found the lowest site, with no pores, surfaces or other guests, and none of the three includes vibrations. A chain restores the glass once in each period, so any easier way that leaves it changed, as by trading places with its atoms, is missed. Sites at which the potential shows that the glass has had a fall of its own aren't used. Where DFT still finds that the glass's moves at the site or the saddle lower it without the guest, that energy counts from the lower glass. The guest's own damage can hide such a fall, and none is taken out of the total energies of the chain and the other places. Vibrations are the guest's own, harmonic, with the host held, and at the saddle the two highest count. All three can be real there, since the unstable mode also moves the host. A zero-point term is to be added to its energy. D can be off by several orders of magnitude, and by most when cold. It's the chain's mean squared jump times the quantum harmonic rate from the lowest site over the highest saddle, with no tunnelling, no other sites filled and no other saddles. Its mean over the cells is geometric. A partial volume comes from the rise in pressure and the host's rough bulk modulus, and so does the estimated change at a relaxed volume, which isn't included in any value. Neighbours are at most 15% farther than the nearest atom, or 28% once each distance is divided by the sum of the two covalent radii. atoms_near gives the x, y and z from the guest, in Å, of the atoms within 3.4 Å. Charges are Bader's.", "means_over_the_cells": {"solution_energy_eV": {"r²SCAN": -4.07, "PBEsol": -3.99, "RPBE": -3.4}, "activation_energy_of_permeation_eV": {"r²SCAN": -2.01, "PBEsol": -1.97, "RPBE": -1.52}, "activation_energy_of_diffusion_eV": {"r²SCAN": 2.07, "PBEsol": 2.03, "RPBE": 1.88}, "zero-point_terms_eV": {"r²SCAN": {"solution_energy": 0.03, "activation_energy_of_permeation": 0.01, "activation_energy_of_diffusion": -0.02}}, "log10_of_D_in_m²_per_s": {"25 °C": {"r²SCAN": -41.4, "PBEsol": -40.8, "RPBE": -38.3, "spread": 3.1}, "100 °C": {"r²SCAN": -34.4, "PBEsol": -33.9, "RPBE": -32.0, "spread": 2.4}, "400 °C": {"r²SCAN": -22.0, "PBEsol": -21.7, "RPBE": -20.6, "spread": 1.4}}, "log10_of_the_ideal_gas's_pressure_in_bar_that_half_fills_the_lowest_site": {"25 °C": {"r²SCAN": -127.9, "PBEsol": -125.2, "RPBE": -105.2, "spread": 22.7}, "100 °C": {"r²SCAN": -100.3, "PBEsol": -98.1, "RPBE": -82.2, "spread": 18.1}, "400 °C": {"r²SCAN": -51.5, "PBEsol": -50.3, "RPBE": -41.4, "spread": 10.0}}}, "methods_agree_on_the_sign_of": {"solution_energy": true, "activation_energy_of_permeation": true}, "methods'_spread_as_a_%_of_the_activation_energy_of_diffusion": 9, "by_cell": {"cell 1": {"search": "On the potential, 220 starts, 100 shakes of the lower sites and 776 rough paths gave sites at 179 places over 1 Å apart, and 105 saddles. No saddles were found to join 21 of the paths that were refined, which count by their highest points. In its further search for the lowest site, 540 starts had the guest in a host atom's place, and that atom in a hole beside it.", "solution_energy_eV": {"r²SCAN": -4.06, "PBEsol": -4.15, "RPBE": -3.43}, "activation_energy_of_permeation_eV": {"r²SCAN": -2.14, "PBEsol": -2.01, "RPBE": -1.63}, "activation_energy_of_diffusion_eV": {"r²SCAN": 1.93, "PBEsol": 2.14, "RPBE": 1.8}, "r²SCAN": {"lowest_site": {"neighbours_Å": "Ti 1.99, Ti 2.01, Ti 2.01, Ti 2.03", "charge_e": -1.33, "cell's_moment_μB": {"with_the_guest": 0.0, "glass_alone": 0.0}, "wavenumbers_per_cm": "265, 475, 510", "partial_volume_Å³": 5.5, "estimated_change_at_a_relaxed_volume_eV": -0.02, "host's_largest_move_Å": "Si 1.77", "without_the_guest": "the glass relaxes to another state, at +0.22 eV on the searches' settings", "atoms_near": "Ti 0.12 1.86 0.72; Ti -0.35 -1.78 -0.85; Ti 0.87 0.58 -1.72; Ti 0.28 -0.85 1.83; Si 2.32 -1.31 -0.06; Si -1.95 1.74 -0.91; Si -2.58 -0.66 1.07; Si 2.65 1.17 1.23; Si -0.90 1.16 2.96"}, "highest_saddle": {"neighbours_Å": "Si 1.69, Ti 2.00, Ti 2.06", "charge_e": -1.52, "cell's_moment_μB": {"with_the_guest": 0.0, "glass_alone": 0.0}, "wavenumbers_per_cm": "113, 344, 624", "partial_volume_Å³": 10.0, "estimated_change_at_a_relaxed_volume_eV": -0.05, "host's_largest_move_Å": "Si 0.76", "without_the_guest": "the glass relaxes back", "atoms_near": "Si -0.64 -1.56 -0.14; Ti -0.58 1.61 1.03; Ti -0.16 0.68 -1.93; Ti 2.02 -1.57 -0.44; Si 1.95 1.81 -0.81; Ti -2.80 -0.14 -0.32; Si 1.50 0.85 2.28; Ti -1.08 -1.33 2.58; Si -2.04 2.13 -0.98; Si 1.79 -1.50 2.23; Si 0.52 -1.74 -2.72"}, "total_energies_over_the_lowest_site's_on_the_searches'_settings_eV": {"an_even_sample_of_the_places": [["1 Si, 4 Ti", 0.72], ["1 Si, 3 Ti", 0.98], ["1 Si, 3 Ti", 1.39], ["1 Si, 4 Ti", 1.49], ["1 Si, 4 Ti", 1.58], ["2 Si, 4 Ti", 1.89], ["1 Si, 4 Ti", 1.74], ["2 Si, 3 Ti", 2.06], ["1 Si, 3 Ti", 2.42], ["1 Si, 3 Ti", 2.88]], "one_period_of_the_chain": [{"from": "1 Si, 3 Ti", "site_eV": 1.78, "jump_Å": 1.8, "through": "1 Si, 2 Ti", "converged_saddle_eV": 1.99}, {"from": "1 Si, 3 Ti", "site_eV": 1.27, "jump_Å": 0.9, "saddle": "none on the potential"}, {"from": "2 Si, 2 Ti", "site_eV": 2.0, "jump_Å": 1.3, "through": "1 Si, 2 Ti", "top_eV": 2.1}, {"from": "1 Si, 3 Ti", "site_eV": 1.54, "jump_Å": 1.7, "through": "1 Si, 2 Ti", "top_eV": 1.97}, {"from": "2 Si, 3 Ti", "site_eV": 1.74, "jump_Å": 1.8, "saddle": "none on the potential"}, {"from": "1 Si, 4 Ti", "site_eV": 0.51, "jump_Å": 1.6, "through": "3 Ti", "top_eV": 0.97}, {"from": "4 Ti", "site_eV": 0.9, "jump_Å": 0.8, "through": "4 Ti", "rough_path's_top_eV": 0.89}, {"from": "1 Si, 5 Ti", "site_eV": 0.83, "jump_Å": 0.2, "saddle": "none on the potential"}, {"from": "5 Ti", "site_eV": 0.85, "jump_Å": 2.7, "through": "1 Si, 3 Ti", "rough_path's_top_eV": 1.88}, {"from": "4 Ti", "site_eV": 0.99, "jump_Å": 1.6, "through": "1 Si, 3 Ti", "top_eV": 1.71}, {"from": "1 Si, 3 Ti", "site_eV": 0.8, "jump_Å": 1.8, "through": "1 Si, 3 Ti", "top_eV": 2.04}, {"from": "1 Si, 3 Ti", "site_eV": 2.06, "jump_Å": 1.5, "through": "1 Si, 3 Ti", "top_eV": 2.07}, {"from": "1 Si, 3 Ti", "site_eV": 0.98, "jump_Å": 2.3, "through": "1 Si, 2 Ti", "rough_path's_top_eV": 2.05}, {"from": "1 Si, 3 Ti", "site_eV": 1.39, "jump_Å": 0.2, "through": "1 Si, 3 Ti", "top_eV": 1.78}, {"from": "1 Si, 3 Ti", "site_eV": 1.55, "jump_Å": 1.5, "through": "1 Si, 3 Ti", "rough_path's_top_eV": 1.75}]}}}, "cell 2": {"search": "On the potential, 220 starts, 100 shakes of the lower sites and 772 rough paths gave sites at 190 places over 1 Å apart, and 81 saddles. No saddles were found to join 17 of the paths that were refined, which count by their highest points. In its further search for the lowest site, 540 starts had the guest in a host atom's place, and that atom in a hole beside it.", "solution_energy_eV": {"r²SCAN": -4.09, "PBEsol": -3.91, "RPBE": -3.38}, "activation_energy_of_permeation_eV": {"r²SCAN": -1.92, "PBEsol": -1.94, "RPBE": -1.43}, "activation_energy_of_diffusion_eV": {"r²SCAN": 2.17, "PBEsol": 1.98, "RPBE": 1.95}, "r²SCAN": {"lowest_site": {"neighbours_Å": "Ti 1.92, Ti 1.97, Ti 2.04, Ti 2.05", "charge_e": -1.34, "cell's_moment_μB": {"with_the_guest": 0.0, "glass_alone": 0.0}, "wavenumbers_per_cm": "340, 384, 594", "partial_volume_Å³": 5.9, "estimated_change_at_a_relaxed_volume_eV": -0.02, "host's_largest_move_Å": "Si 1.69", "without_the_guest": "the glass relaxes to another state, at +0.65 eV on the searches' settings", "atoms_near": "Ti -1.67 0.28 0.91; Ti 1.81 0.36 -0.69; Ti 0.66 -1.00 1.66; Ti -0.58 -1.43 -1.34; Si 1.98 -2.22 -0.16; Ti -0.59 2.05 -2.20; Si 0.38 3.07 -0.24; Si 0.77 0.19 -3.13; Si -3.12 -0.97 -0.93"}, "highest_saddle": {"neighbours_Å": "Si 1.70, Ti 2.05, Ti 2.21, Ti 2.44", "charge_e": -1.55, "cell's_moment_μB": {"with_the_guest": 0.0, "glass_alone": 0.0}, "wavenumbers_per_cm": "156, 371, 573", "partial_volume_Å³": 3.8, "estimated_change_at_a_relaxed_volume_eV": -0.01, "host's_largest_move_Å": "Si 1.13", "without_the_guest": "the glass relaxes back", "atoms_near": "Si 1.37 0.71 0.72; Ti 0.31 0.17 -2.02; Ti 0.86 -2.01 -0.32; Ti -0.99 2.21 -0.28; Si -1.80 -1.74 -0.97; Ti -0.01 -1.00 2.51; Si -2.16 0.86 1.62; Si 2.86 -0.11 -0.92"}, "total_energies_over_the_lowest_site's_on_the_searches'_settings_eV": {"an_even_sample_of_the_places": [["4 Ti", 0.61], ["1 Si, 3 Ti", 0.84], ["1 Si, 4 Ti", 1.13], ["1 Si, 4 Ti", 1.5], ["1 Si, 3 Ti", 1.62], ["2 Si, 2 Ti", 1.77], ["2 Si, 2 Ti", 2.08], ["2 Si, 2 Ti", 2.02], ["1 Si, 4 Ti", 2.32], ["2 Si, 3 Ti", 2.69]], "one_period_of_the_chain": [{"from": "1 Si, 3 Ti", "site_eV": 1.65, "jump_Å": 2.0, "through": "1 Si, 3 Ti", "converged_saddle_eV": 2.15}, {"from": "1 Si, 3 Ti", "site_eV": 1.72, "jump_Å": 1.7, "through": "1 Si, 2 Ti", "top_eV": 1.83}, {"from": "1 Si, 4 Ti", "site_eV": 0.51, "jump_Å": 0.3, "through": "1 Si, 4 Ti", "top_eV": 0.53}, {"from": "4 Ti", "site_eV": 0.4, "jump_Å": 1.6, "through": "1 Si, 3 Ti", "top_eV": 1.44}, {"from": "1 Si, 3 Ti", "site_eV": 0.98, "jump_Å": 2.5, "through": "1 Si, 3 Ti", "top_eV": 1.97}, {"from": "1 Si, 3 Ti", "site_eV": 1.16, "jump_Å": 1.6, "through": "1 Si, 3 Ti", "top_eV": 1.94}, {"from": "1 Si, 4 Ti", "site_eV": 1.52, "jump_Å": 2.1, "through": "1 Si, 3 Ti", "top_eV": 2.26}, {"from": "1 Si, 3 Ti", "site_eV": 1.39, "jump_Å": 2.5, "through": "1 Si, 3 Ti", "top_eV": 2.24}, {"from": "5 Ti", "site_eV": 0.91, "jump_Å": 0.0, "through": "5 Ti", "top_eV": 0.91}, {"from": "5 Ti", "site_eV": 0.87, "jump_Å": 0.3, "through": "4 Ti", "top_eV": 0.83}, {"from": "4 Ti", "site_eV": 0.64, "jump_Å": 1.5, "through": "3 Ti", "top_eV": 1.93}, {"from": "1 Si, 3 Ti", "site_eV": 1.91, "jump_Å": 0.4, "through": "2 Si, 3 Ti", "top_eV": 1.91}, {"from": "1 Si, 3 Ti", "site_eV": 1.77, "jump_Å": 0.2, "saddle": "none on the potential"}, {"from": "1 Si, 3 Ti", "site_eV": 1.64, "jump_Å": 0.2, "through": "1 Si, 3 Ti", "top_eV": 1.7}, {"from": "1 Si, 3 Ti", "site_eV": 1.55, "jump_Å": 1.8, "through": "1 Si, 2 Ti", "top_eV": 1.88}, {"from": "1 Si, 2 Ti", "site_eV": 1.25, "jump_Å": 0.3, "through": "1 Si, 2 Ti", "top_eV": 1.28}, {"from": "1 Si, 3 Ti", "site_eV": 1.23, "jump_Å": 1.2, "through": "1 Si, 3 Ti", "top_eV": 1.42}, {"from": "4 Ti", "site_eV": 0.82, "jump_Å": 0.1, "saddle": "none on the potential"}, {"from": "4 Ti", "site_eV": 0.95, "jump_Å": 1.2, "through": "1 Si, 3 Ti", "rough_path's_top_eV": 1.88}]}}}, "cell 3": {"search": "On the potential, 220 starts, 100 shakes of the lower sites and 537 rough paths gave sites at 190 places over 1 Å apart, and 48 saddles. No saddles were found to join 7 of the paths that were refined, which count by their highest points. In its further search for the lowest site, 540 starts had the guest in a host atom's place, and that atom in a hole beside it.", "solution_energy_eV": {"r²SCAN": -4.07, "PBEsol": -3.92, "RPBE": -3.4}, "activation_energy_of_permeation_eV": {"r²SCAN": -1.97, "PBEsol": -1.95, "RPBE": -1.49}, "activation_energy_of_diffusion_eV": {"r²SCAN": 2.1, "PBEsol": 1.97, "RPBE": 1.91}, "r²SCAN": {"lowest_site": {"neighbours_Å": "Ti 1.94, Ti 1.98, Ti 1.99, Ti 2.02", "charge_e": -1.32, "cell's_moment_μB": {"with_the_guest": 0.0, "glass_alone": 0.0}, "wavenumbers_per_cm": "398, 426, 574", "partial_volume_Å³": 9.0, "estimated_change_at_a_relaxed_volume_eV": -0.04, "host's_largest_move_Å": "Ti 0.52", "without_the_guest": "the glass relaxes back", "atoms_near": "Ti -0.39 1.90 0.02; Ti 0.16 -1.69 -1.02; Ti 1.30 -0.52 1.41; Ti -1.45 -0.43 1.34; Si -2.44 -0.68 -1.05; Si 2.65 -1.10 -0.97; Si -0.31 -2.76 1.27; Si -0.23 0.08 -3.11; Si -0.55 1.92 2.57"}, "highest_saddle": {"neighbours_Å": "Si 1.71, Ti 1.95, Ti 2.25, Ti 2.26, Ti 2.47", "charge_e": -1.55, "cell's_moment_μB": {"with_the_guest": 0.0, "glass_alone": 0.0}, "wavenumbers_per_cm": "169, 236, 630", "partial_volume_Å³": 9.4, "estimated_change_at_a_relaxed_volume_eV": -0.04, "host's_largest_move_Å": "Si 0.52", "without_the_guest": "the glass relaxes back", "atoms_near": "Si 0.70 -1.14 1.07; Ti -0.01 1.73 -0.90; Ti -1.81 -1.13 0.72; Ti -0.39 -0.82 -2.07; Ti 1.00 1.48 1.70; Si -2.51 0.57 -1.25; Ti 2.93 -1.36 -0.18"}, "total_energies_over_the_lowest_site's_on_the_searches'_settings_eV": {"an_even_sample_of_the_places": [["1 Si, 3 Ti", 0.78], ["1 Si, 4 Ti", 1.12], ["1 Si, 3 Ti", 1.16], ["1 Si, 3 Ti", 1.36], ["2 Si, 3 Ti", 1.72], ["1 Si, 4 Ti", 1.64], ["2 Si, 2 Ti", 1.76], ["1 Si, 4 Ti", 2.05], ["2 Si, 2 Ti", 2.48], ["2 Si, 3 Ti", 3.37]], "one_period_of_the_chain": [{"from": "1 Si, 4 Ti", "site_eV": 1.17, "jump_Å": 2.7, "through": "1 Si, 4 Ti", "converged_saddle_eV": 2.11}, {"from": "5 Ti", "site_eV": 0.21, "jump_Å": 1.1, "through": "4 Ti", "top_eV": 0.56}, {"from": "5 Ti", "site_eV": 0.34, "jump_Å": 2.4, "through": "3 Ti", "rough_path's_top_eV": 2.18}, {"from": "1 Si, 3 Ti", "site_eV": 1.39, "jump_Å": 1.7, "through": "3 Ti", "rough_path's_top_eV": 2.01}, {"from": "1 Si, 4 Ti", "site_eV": 1.12, "jump_Å": 1.6, "through": "3 Ti", "rough_path's_top_eV": 1.78}, {"from": "4 Ti", "site_eV": 1.13, "jump_Å": 1.4, "through": "4 Ti", "rough_path's_top_eV": 1.03}, {"from": "1 Si, 4 Ti", "site_eV": 0.54, "jump_Å": 2.2, "through": "1 Si, 3 Ti", "top_eV": 2.19}, {"from": "1 Si, 3 Ti", "site_eV": 0.59, "jump_Å": 1.8, "through": "1 Si, 2 Ti", "top_eV": 1.39}, {"from": "1 Si, 3 Ti", "site_eV": 1.22, "jump_Å": 2.0, "through": "1 Si, 3 Ti", "top_eV": 1.96}, {"from": "1 Si, 3 Ti", "site_eV": 1.36, "jump_Å": 0.7, "through": "2 Si, 3 Ti", "top_eV": 1.43}, {"from": "1 Si, 3 Ti", "site_eV": 1.15, "jump_Å": 1.4, "through": "1 Si, 3 Ti", "top_eV": 1.96}, {"from": "1 Si, 4 Ti", "site_eV": 1.65, "jump_Å": 0.9, "saddle": "none on the potential"}, {"from": "2 Si, 3 Ti", "site_eV": 2.08, "jump_Å": 0.9, "through": "1 Si, 3 Ti", "top_eV": 2.12}, {"from": "1 Si, 4 Ti", "site_eV": 1.85, "jump_Å": 0.6, "through": "1 Si, 3 Ti", "top_eV": 2.03}, {"from": "1 Si, 3 Ti", "site_eV": 1.98, "jump_Å": 0.5, "through": "1 Si, 3 Ti", "top_eV": 1.93}, {"from": "1 Si, 4 Ti", "site_eV": 1.9, "jump_Å": 0.7, "through": "1 Si, 3 Ti", "top_eV": 1.99}, {"from": "1 Si, 3 Ti", "site_eV": 1.71, "jump_Å": 1.6, "through": "1 Si, 2 Ti", "rough_path's_top_eV": 1.79}, {"from": "1 Si, 3 Ti", "site_eV": 1.31, "jump_Å": 1.3, "through": "1 Si, 3 Ti", "top_eV": 1.55}, {"from": "1 Si, 3 Ti", "site_eV": 0.78, "jump_Å": 1.5, "through": "1 Si, 2 Ti", "top_eV": 1.74}, {"from": "1 Si, 3 Ti", "site_eV": 1.27, "jump_Å": 2.6, "through": "1 Si, 3 Ti", "rough_path's_top_eV": 1.9}, {"from": "5 Ti", "site_eV": 0.22, "jump_Å": 1.4, "through": "1 Si, 4 Ti", "top_eV": 1.23}]}}}}, "doubts": ["Some of these results are doubtful; see the notes after them."], "notes_on_the_results": {"doubts": ["In cell 1, at the lowest site one of the host's Si atoms has moved 1.8 Å, to another place. The search can miss lower sites of that sort, and the way to this one wasn't calculated.", "In cell 2, at the lowest site one of the host's Si atoms has moved 1.7 Å, to another place. The search can miss lower sites of that sort, and the way to this one wasn't calculated."]}, "run_times": ["r²SCAN relaxation of the glass alone, in VASP, 3 runs (108 atoms): 544 to 946 s each on 16 vCPUs (AMD EPYC).", "a map of the guest's sites and hops on the learned potential PET-MAD-S 1.6, 3 runs (109 atoms): 3,258 to 8,685 s each on 32 vCPUs (AMD EPYC).", "r²SCAN single points, relaxations and vibrations at the guest's sites, in VASP, 6 runs (109 atoms): 1,167 to 4,207 s each on 32 vCPUs (AMD EPYC, Intel Xeon).", "final r²SCAN single point without spin, in VASP, 10 runs (108 to 109 atoms): 1,022 to 2,155 s each on 32 vCPUs (AMD EPYC, Intel Xeon).", "final r²SCAN single point with spin, in VASP, 3 runs (108 atoms): 2,447 to 4,019 s each on 32 vCPUs (AMD EPYC, Intel Xeon).", "r²SCAN single points with and without spin, in VASP, 7 runs (109 atoms): 750 to 1,682 s each on 16 vCPUs (AMD EPYC, Intel Xeon).", "final PBEsol single point without spin, in VASP, 10 runs (108 to 109 atoms): 324 to 536 s each on 32 vCPUs (AMD EPYC, Intel Xeon).", "final RPBE single point without spin, in VASP, 10 runs (108 to 109 atoms): 379 to 558 s each on 32 vCPUs (AMD EPYC, Intel Xeon).", "r²SCAN relaxation of the glass with its guest taken out, in VASP, 19 runs (108 atoms): 597 to 1,999 s each on 16 vCPUs (AMD EPYC, Intel Xeon).", "r²SCAN single points, saddles and vibrations along the guest's chains of hops, in VASP, 3 runs (109 atoms): 6,742 to 7,546 s each on 32 vCPUs (AMD EPYC).", "the guest in the host's atoms' places, on the learned potential PET-MAD-S 1.6, 3 runs (109 atoms): 823 to 1,018 s each on 32 vCPUs (Intel Xeon).", "r²SCAN single points of the guest's gas or crystal, in VASP (2 atoms): 526 s on 16 vCPUs (AMD EPYC).", "PBEsol single points of the guest's gas or crystal, in VASP (2 atoms): 488 s on 16 vCPUs (AMD EPYC).", "RPBE single points of the guest's gas or crystal, in VASP (2 atoms): 416 s on 16 vCPUs (AMD EPYC)."]}